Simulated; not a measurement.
{"formula": "VRh5Zn4", "space_group": "P4/mmm", "property": "plasma frequency and Fermi velocity", "method": {"name": "r²SCAN", "program": "The DFT code and BoltzTraP2 26.3.1", "known_error": "In our tests on 28 metals, its plasma frequencies missed the measured ones by 13% in the median and were mostly too high, most of all in the magnets Fe and FeSn, at 1.7 and 2.6 times the measured."}, "notes": ["BoltzTraP2 interpolated the bands from 387 irreducible k-points. The sums over the Fermi surface are at 300 K, without spin–orbit coupling. The plasma frequency is Drude's, unscreened. All electrons are taken to have one mean free path λ, which isn't calculated. Correlations that make electrons heavier are left out.", "These are the figures of the magnetic order that is given, and can change much with that order.", "The remaining notes are on the crystal's structure and ground state.", "r²SCAN can give a metal moments that are too large, or that the real one lacks, and can choose the wrong order."], "caution": "The crystal's structure or ground state is in some doubt; see the notes after the results.", "values": {"plasma_frequency_eV": 4.58, "rms_fermi_velocity_1e5_m_per_s": 4.41, "resistivity_times_mean_free_path_1e-16_ohm_m2": 11.1, "lowest_plasma_frequency_eV": 3.48, "highest_plasma_frequency_eV": 5.04, "resistivity_times_mean_free_path_along_best_axis_1e-16_ohm_m2": 9.16, "resistivity_times_mean_free_path_along_worst_axis_1e-16_ohm_m2": 19.4, "spin_polarisation_of_current_percent": -8}, "structure": {"cell": {"a": 2.991, "c": 14.919}, "sites": [["V", "1a", 0, 0, 0], ["Rh", "1d", 0.5, 0.5, 0.5], ["Rh", "2h", 0.5, 0.5, 0.0981], ["Rh", "2h", 0.5, 0.5, 0.3001], ["Zn", "2g", 0, 0, 0.2038], ["Zn", "2g", 0, 0, 0.4009]], "relaxed_in": "r²SCAN", "starting_structure": "a calculated one from the Open Quantum Materials Database"}, "ground_state": {"method": "r²SCAN", "program": "dft", "energy_above_hull_meV_per_atom": 41, "magnetic_order": "ferromagnetic", "kind_of_order_is_decided_in_this_method": false}, "notes_on_the_results": {"notes": ["The plasma frequency is 5.04 eV in the ab plane and 3.48 along c, with a root mean square of 4.58.", "The resistivity times λ is 9.16 × 10⁻¹⁶ Ω m² in the ab plane and 19.4 along c, with a harmonic mean of 11.1.", "The mean plasma frequency is 3.10 eV for the majority spin and 3.37 eV for the minority spin, which add in squares. In these sums the two spins have 0.35 and 0.20 states per eV and atom, with root-mean-square velocities of 3.76 and 5.35 × 10⁵ m/s. With one relaxation time, the current's spin polarisation is 8%, in favour of the minority spin.", "The remaining notes are on the crystal's structure and ground state.", "The magnetic order is undecided, since the lowest states are too close to rank with confidence."]}, "run_times": {"this_property": ["r²SCAN single point with band energies, 5 runs (10 atoms, 1,152 k-points, spin-polarised): from 22 s (bands at 70 k-points) to 47 s (bands at 320 k-points) on 16 vCPUs (AMD EPYC), summing to 2.5 min.", "BoltzTraP2, band interpolation and Boltzmann transport, 3 runs (10 atoms, 28 bands): from 10 s (70 irreducible k-points) to 15 s (387 irreducible k-points) on 4 vCPUs (AMD EPYC), summing to 36 s.", "Together these used 42 vCPU-minutes."]}}